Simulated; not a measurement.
{"formula": "V2CrCoIr2Al2", "space_group": "P-4m2", "property": "orbital make-up of the electronic states", "method": {"name": "r²SCAN, with Löwdin's projections of the states", "program": "our DFT code", "known_error": "In our tests on 61 crystals, our DFT code and VASP agreed within 0.05 eV on a centre and 1 point on a share nine times in ten, but another choice of orbitals often changes a share by 10 to 60% of itself, and typically moves a centre by 0.1 eV, or by 0.3 for an early metal's d and 0.7 for a metal's p."}, "notes": ["Our DFT code projects the states on free atoms' orbitals, made orthogonal by Löwdin's method, and our own script averages over energy, so counts and shares are approximate.", "A shell's centre is the mean energy of the middle 80% of its filled states, over all its element's atoms, and its marks are the means around their 10% and 90% points. Its count includes its share of the bonds, so a formally empty shell has one too.", "Energies are from the Fermi level, and states are counted down to −12 eV, or −17 for V 3d, Cr 3d and Al 3p. A shell may have gaps between its marks, so its centre is a mean and needn't be a level. Weight in a distant band can pull a mark far out, and the centre too.", "Densities of states are of both spins, and are converged to about 5%, except beside narrow peaks and in dips. Those at the Fermi level are averaged over about 0.1 eV, so beside a steep edge they take in its tail.", "The rest of the states lies in shells that aren't named, such as most elements' outer s, or in no orbital, as between the atoms. Most metals' empty p shells aren't projected on, so their neighbours' counts and shares take in part of that weight.", "These states are calculated without spin–orbit coupling, which would split Ir 5d.", "The remaining notes are on the crystal's structure and ground state.", "r²SCAN puts the magnetic metals Cr, Fe and Co too low in energy beside many of their compounds, so one that has been made can seem unstable, most of all where that element is among its competing phases.", "r²SCAN can give a metal moments that are too large, or that the real one lacks, and can choose the wrong order."], "structure": {"cell": {"a": 4.191, "c": 5.963}, "sites": [["V", "2g", 0, 0.5, 0.2452], ["Cr", "1a", 0, 0, 0], ["Co", "1c", 0.5, 0.5, 0.5], ["Ir", "1b", 0.5, 0.5, 0], ["Ir", "1d", 0, 0, 0.5], ["Al", "2g", 0, 0.5, 0.7397]], "relaxed_in": "r²SCAN", "starting_structure": "a calculated one from the Open Quantum Materials Database"}, "values": {"filled_shells": {"V 3d": {"electrons_per_atom": 3.8, "centre_eV": -2.64, "lower_mark_eV": -5.4, "upper_mark_eV": -0.7}, "Cr 3d": {"electrons_per_atom": 5.2, "centre_eV": -2.14, "lower_mark_eV": -4.9, "upper_mark_eV": -0.7}, "Co 3d": {"electrons_per_atom": 7.9, "centre_eV": -2.37, "lower_mark_eV": -4.5, "upper_mark_eV": -1.1}, "Ir 5d": {"electrons_per_atom": 8.0, "centre_eV": -4.07, "lower_mark_eV": -5.7, "upper_mark_eV": -1.9}, "Al 3p": {"electrons_per_atom": 2.5, "centre_eV": -4.14, "lower_mark_eV": -6.9, "upper_mark_eV": -1.4}}, "states_at_the_fermi_level_per_eV_per_atom": 0.37, "mean_states_per_eV_per_atom_in_ranges_from_the_fermi_level": {"−1.5 to 0 eV": 0.64, "−0.3 to 0 eV": 0.39, "0 to 0.3 eV": 0.32, "0 to 1.5 eV": 1.01}, "shares_at_the_fermi_level_percent": {"V 3d": 41, "Cr 3d": 26, "Ir 5d": 19, "Al 3p": 5, "Co 3d": 4, "the rest": 6}, "states_at_the_fermi_level_per_eV_per_atom_of_its_element": {"V 3d": 0.61, "Cr 3d": 0.78, "Co 3d": 0.12, "Ir 5d": 0.28, "Al 3p": 0.073}}, "ground_state": {"method": "r²SCAN", "program": "our DFT code", "energy_above_hull_meV_per_atom": 13, "magnetic_order": "ferrimagnetic"}, "notes_on_the_results": {"notes": ["Within 1.5 eV of the Fermi level the density of states, per eV and atom and averaged over about 0.1 eV, is highest (1.65) at +1.45 eV. Within 1.5 eV of the Fermi level it is lowest (0.31) at +0.20 eV."]}, "run_times": {"this_property": ["Our DFT code, r²SCAN single point with density of states (8 atoms, 486 k-points, 2,816-point k-mesh for the density of states, spin-polarised): 58 s on 16 vCPUs (AMD EPYC)."]}}